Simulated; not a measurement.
{"formula": "CsVO3", "space_group": "Pbcm", "property": "relaxed structure and ground state", "method": {"name": "r²SCAN+D4", "program": "dft", "in_general": "The crystal is relaxed with density functional theory in a plane-wave PAW code, using r²SCAN+D4, with spin. That is r²SCAN, a meta-GGA functional, with the D4 correction for dispersion forces. DFT starts from a learned potential's guess (PET-MAD or PET-OMat) where that lies near the starting structure, and from the starting structure too where the guess goes far. A few collinear magnetic orders are tried wherever a moment survives, and the relaxation keeps the starting symmetry unless such an order lowers it. All this is at 0 K, for perfectly ordered crystals, without zero-point energy, spin–orbit coupling or a Hubbard U. D4 adds an attraction between pairs of atoms, whose strength goes by their elements, their numbers of neighbours and their estimated charges, and a term for triples. For many elements the pairs' strength can change abruptly with the number of neighbours, which put steps of up to 40 meV per atom in the energies of their measured crystals as we scaled the cells. Such steps turned up with Be, Na, Mg, K, Ca, Cr, Mn, Fe, Co, Ni, Rb, Sr, Tc, Ru, Pd, In, Sn, Cs, Ba, Eu, Re, Os, Tl and Pb, though seldom with some of them. Smaller ones, of up to about 7 meV per atom, also turned up with some of the other elements, most often Mo and W."}, "notes": ["The dispersion term of r²SCAN+D4 can change abruptly with an atom's number of neighbours. As we scaled measured crystals' cells, this put steps of up to 5 meV per atom in the energies of some with Cs. We didn't check this crystal or its elements' references for such a step. One could make its cell and energy wrong."], "values": {"volume_Å3_per_atom": 19.1, "density_g_per_cm3": 4.03, "formation_energy_eV_per_atom": -2.58, "band_gap_eV": 3.49, "least_direct_gap_eV": 3.51, "magnetic_order": "none"}, "structure": {"cell": {"a": 5.418, "b": 12.214, "c": 5.772}, "sites": [["Cs", "4d", 0.0822, 0.0977, 0.25], ["V", "4d", 0.4506, 0.8284, 0.25], ["O", "4c", 0.4561, 0.25, 0], ["O", "4d", 0.1502, 0.8466, 0.25], ["O", "4d", 0.4103, 0.447, 0.25]], "relaxed_in": "r²SCAN+D4", "starting_structure": "a measured one from the Crystallography Open Database", "before_relaxation": {"space_group": "Pbcm", "cell": {"a": 5.393, "b": 12.249, "c": 5.786}, "sites": [["Cs", "4d", 0.0817, 0.099, 0.25], ["V", "4d", 0.4511, 0.8277, 0.25], ["O", "4c", 0.4545, 0.25, 0], ["O", "4d", 0.1512, 0.8459, 0.25], ["O", "4d", 0.4099, 0.4467, 0.25]]}}, "measured": ["Measured at an unlisted temperature: a = 5.393 Å, b = 12.249 Å and c = 5.786 Å (Hawthorne and Calvo, Journal of Solid State Chemistry 22, 157, 1977; COD 1527493). The relaxed volume is 0.1% smaller. In the measured cell, the relaxed fractional coordinates put every atom within 0.02 Å of its measured place."], "notes_on_the_results": {"notes": ["Relaxed CsVO₃: space group Pbcm, 20 atoms in the primitive cell, 19.10 Å³ per atom, 4.03 g/cm³", "Neighbours: Cs has 10 O at 3.09 to 3.43 Å. V has 4 O (1 at 1.63, 1 at 1.64 and 2 at 1.80 Å) [VO₄ tetrahedron, uneven bonds]. O1 has 2 V at 1.80 Å (147° apart) and 2 Cs at 3.11 Å. O2 has 1 V at 1.64 Å and 4 Cs (1 at 3.09, 2 at 3.22 and 1 at 3.29 Å). O3 has 1 V at 1.63 Å and 4 Cs (1 at 3.24, 1 at 3.31 and 2 at 3.43 Å). The shortest V–V distance is 3.46 Å, Cs–V 3.79 Å and Cs–Cs 3.85 Å.", "Formation energy: −2.580 eV per atom, from bcc Cs (space group Im-3m), bcc V (space group Im-3m) and O₂ molecules.", "Magnetism: no moments survive from a start with parallel spins.", "Band gap (r²SCAN+D4): 3.49 eV, indirect, from a point near k = (0.5, 0, 0.33) to the zone-boundary point k = (0.5, 0, 0). The least direct gap is 3.51 eV, at the zone-boundary point k = (0.5, 0, 0). Here k is in the reciprocal axes of the conventional cell."]}, "run_times": {"this_calculation": ["r²SCAN+D4 single point, 2 runs (20 atoms): 15 s (100 k-points) and 20 s (24 k-points, spin-polarised) on 4 vCPUs (AMD EPYC).", "r²SCAN+D4 relaxation (20 atoms, 24 k-points, 8 steps): 10 s on 16 vCPUs (Intel Xeon).", "r²SCAN+D4 single point with band energies (20 atoms, 24 k-points, bands at 58 k-points): 6 s on 16 vCPUs (AMD EPYC).", "r²SCAN+D4 single point with band energies (20 atoms, 24 k-points, bands at 23 k-points): 19 s on 4 vCPUs (AMD EPYC).", "Together these used 7.9 vCPU-minutes."]}}